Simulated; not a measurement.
{"formula": "Ba3In2Sn2", "space_group": "Immm", "property": "band gap", "method": {"name": "HSE06, without phonons or spin–orbit coupling", "program": "dft", "known_error": "In our tests HSE06 closed several narrow gaps, of up to 0.3 eV, and an optical one of 0.75 eV. A zero can also be false where the real crystal has a lower symmetry."}, "values": {"band_gap_eV": 0.0, "band_gap_with_spin_orbit_eV": null}, "structure": {"cell": {"a": 4.757, "b": 5.287, "c": 21.412}, "sites": [["Ba", "2a", 0, 0, 0], ["Ba", "4j", 0.5, 0, 0.1832], ["In", "4i", 0, 0, 0.4352], ["Sn", "4j", 0.5, 0, 0.3578]], "relaxed_in": "r²SCAN", "starting_structure": "a calculated one from the Alexandria database"}, "ground_state": {"method": "r²SCAN", "program": "dft", "energy_above_hull_meV_per_atom": 18, "band_gap_eV": 0.0, "band_gap_with_spin_orbit_eV": 0.0, "magnetic_order": "none"}, "notes_on_the_results": {"notes": ["HSE06 with spin–orbit coupling wasn't run, since so plain a metal would have no gap with it either."]}, "run_times": {"this_property": ["HSE06 single point with band energies (7 atoms, 64 k-points, bands at 6 k-points): 15 s on 16 vCPUs (AMD EPYC)."]}}